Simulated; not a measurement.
{"reaction": "[YF₃(H₂O)₄] + F⁻ ⇌ [YF₄(H₂O)₃]⁻ + H₂O", "what": "Binding of F⁻, to give Y(III) with 4 × fluoride, at a net charge of −1", "ligand": {"name": "fluoride", "as_a_neutral_molecule": "HF", "SMILES_without_its_movable_protons,_and_with_its_donors_numbered": "[F-:1]"}, "about": "An equilibrium in water at 25 °C and infinite dilution, of the sort that decides what wet etches, cleans and polishes dissolve and keep in solution. A complex here has one central atom, and is given in its lowest form found, with whatever number of bound waters that has. Ions and ligands are crossed to fill series, so many of these species would really precipitate, polymerise or react further, or form too slowly to be seen, and none of that is considered.", "series": ["Binding of F⁻, to give M(III) with 4 × fluoride, at a net charge of −1", "Binding of L, with a charge of −1, to give Y(III) with 4 × L, at a net charge of −1", "Binding of F⁻, to give Y(III) with n × fluoride, at a net charge of +3 − n"], "method": {"solvent": "There are two models of the water, both inside a continuum. The fuller one gives each solute 12 explicit outer waters, beyond any that are bound to its centre. The other has no outer waters. The continuum has no hydrogen bonds, and hydrates small or highly charged ions too weakly, so without outer waters a reaction that neutralises charge is often too favourable by many powers of ten.", "structures": "The learned potential OrbMol-v2, with a cheap continuum and corrections from DFT, searched the number of bound waters, the donors, the protons' places, the shape and the conformation. The lowest forms were then relaxed in B3LYP-D4 by PySCF, in C-PCM water with SMD's radii, with def2-SVP on H to F, def2-TZVP on heavier atoms (less the main groups' f functions), and diffuse functions on N, chalcogens and halogens. They were ranked by their free energy in ωB97M-V, the main method, less 8 kJ/mol for each bound water, which is our estimate of its gain from outer waters. The lowest was given outer waters, as were any close second and any likely form with one or two more bound waters, which may last only among outer ones. The lowest of those was then taken, by that method and the potential's vibrations, or by DFT's own where those were in doubt. It's used in every method. The model with no outer waters uses the form from which that cluster was begun, which needn't be its own lowest. Except under its clusters, a species is described below as it is with no outer waters.", "outer_waters": "The learned potential searched about 250 arrangements of the outer waters on that form, and B3LYP-D4 relaxed the whole of the likeliest cluster in which the solute keeps its protons and ligands. Its vibrations are from one-sided differences of DFT's forces, less the potential's estimate of their anharmonic error. A solute X has the chemical potential of X(H₂O)₁₂, less that of (H₂O)₁₂ at a twelfth of the liquid's concentration. One minimum so stands for the liquid's many arrangements. Bound waters may come off as it relaxes, which leaves more than 12 outer ones, and those further ones are subtracted at water's own chemical potential. The solute's conformation isn't searched again among the waters, so it may keep an inner hydrogen bond that they would really open. A free ligand, or an ion with only water's ligands, usually has the mean of two or three independent searches. Any CCSD(T) value with outer waters is ωB97M-V's, plus what CCSD(T) changes in the reaction without them, in which each proton is for this counted as H₃O⁺ less H₂O. There is none if a species has another form among the waters.", "free_energies": "All methods share the terms for nuclear motion: a rigid rotor with B3LYP-D4's unscaled harmonic vibrations, from differences of its forces, with Grimme's free-rotor entropy for modes under about 100 cm⁻¹. Small imaginary wavenumbers, which waters' nearly free turns often give, count as real. The terms include the spin's multiplicity and the symmetry number, which for a complex and its clusters is that of its donors on the nearest ideal polyhedron, halved if it's chiral and its ligand isn't. A linear complex has the whole molecule's, if that is larger. Other forms, conformers and orbital degeneracy aren't counted. Solutes are at 1 mol/L, and water is the pure liquid.", "energies": "Final energies are single points by PySCF, in the def2-TZVPD basis with density fitting, in SMD's continuum of water at 25 °C, with SMD18's radii for Br and I and at least 2 Å for each metal. Elements past Kr have def2's scalar-relativistic core potentials, and there is no other relativity, no spin–orbit coupling and no counterpoise correction. The second continuum is C-PCM, with 1.2 times the van der Waals radii (1.32 Å for H, and at least 2.4 Å for metals) and no surface tensions. The values in a vacuum are on the same structures. There most ions with two or more negative charges don't bind their last electrons, which only the basis holds in. CCSD(T) is a composite estimate of its basis limit in a vacuum, with ωB97M-V's solvation energy added: Hartree–Fock in quadruple zeta, MP2's correlation extrapolated from triple and quadruple zeta (both by PySCF), and Psi4's DLPNO-CCSD(T) less its local MP2 in triple zeta, with its normal cut-offs, but for a tight one on pairs and looser ones on triples. The bases are jun-cc-pV(n+d)Z for H, B to F and Al to Cl, cc-pwCVnZ for the d block, and aug-cc-pwCVnZ less its highest diffuse shell for the heavier p block, with core potentials from Cu on. The d block's outer cores and the heavier p block's d shells are correlated, and other cores are frozen. On 14 small reactions of ours, the local approximation was 0.014 eV (0.6% of their mean size) from canonical CCSD(T) on average, and at most 0.04 eV (3%), and bound every complex a little too weakly.", "water": "With outer waters, a water molecule's chemical potential is the step from (H₂O)₁₂ to (H₂O)₁₃, by the means of about 16 searches of each. Without them, it's that of one molecule in the continuum, at 55.34 mol/L.", "properties": "Charges, spins and Wiberg's bond orders are of ωB97M-V's orbitals in SMD, in intrinsic atomic orbitals that are built on the free atoms' Hartree–Fock orbitals. The frontier levels are that calculation's too, where the lowest empty one is often a diffuse state, and the dipole is about the centre of mass.", "tests": "Of 464 species that were searched again with twice the starts, 13 came out over 14 kJ/mol lower with outer waters, which is 2.5 powers of ten in a constant, and 13 as much higher. The largest fall was 25 kJ/mol. Of 925 searches of outer waters on ions that had several, 1 ended over 25 kJ/mol above their middle one, or the lower of two. Such a stray is left out, but wouldn't be noticed in a complex with a ligand, which nearly always has only one. In 189 reactions with no outer waters, ωB97M-V/def2-QZVPPD was 2.9 kJ/mol from the main method on average (4.2% of their free energies' mean size). In 189 reactions with no outer waters, ωB97M-V by Psi4 was 0.9 kJ/mol from the main method on average (1.3% of their free energies' mean size).", "runs": "The runs below include those on rival forms, whose warnings needn't apply to the forms that are used."}, "results": [{"model": "with 12 outer waters", "equation": "[YF₃(H₂O)₄] + F⁻ ⇌ [YF₄(H₂O)₃]⁻ + H₂O", "known_error": "Against 553 binding constants that were measured, or follow from measured constants, ωB97M-V's values with 12 outer waters were 2.5 powers of ten off on average (50% of their mean size), with a mean error of +1.8. The other methods' average misses were: PBE0-D3(BJ) 3.3, r²SCAN-D4 2.9, CCSD(T) 2.5 (on 131). Between like-charged cases that differ only in the ion or the ligand, the 2741 changes were off by 67% of their measured mean size, and 92% of the 1754 of a power of ten or more had the right sign. Within one oxidation state, the 2708 changes were off by 67% of their measured mean size, and 92% of the 1736 of a power of ten or more had the right sign. The check of ωB97M-V, whose marks were 2 powers of ten, 50% and 85%, was missed. For the 270 with a ligand that we class, like this one, as binding by one donor, the mean error was +0.3, with a standard deviation of 1.9. For the 16 with this case's charges, the mean error was −0.1, with a standard deviation of 2.0. For the 5 with this ion, the mean error was +0.7, with a standard deviation of 1.1. For the 44 with this ligand, the mean error was +0.1, with a standard deviation of 1.5.", "scatter": "Independent searches of one solute's outer waters scatter by about 6 kJ/mol, which here is a standard deviation of about 1.5 in the value.", "log₁₀ K of binding": {"ωB97M-V": 2.3, "PBE0-D3(BJ)": 1.4, "r²SCAN-D4": 2.2, "CCSD(T)": 3.1}, "agreement": "The 4 methods agree in sign, and span 1.7, or 74% of ωB97M-V's value. They share the structures and the model of the water, whose errors aren't in that spread."}, {"model": "with no outer waters", "equation": "[YF₃(H₂O)₄] + F⁻ ⇌ [YF₄(H₂O)₃]⁻ + H₂O", "known_error": "Against 553 binding constants that were measured, or follow from measured constants, ωB97M-V's values with no outer waters were 9.3 powers of ten off on average (185% of their mean size), with a mean error of +9.3. The other methods' average misses were: PBE0-D3(BJ) 10.0, r²SCAN-D4 10.1, LC-ωPBE-D3(BJ) 10.4, CCSD(T) 9.1 (on 188). Between like-charged cases that differ only in the ion or the ligand, the 2741 changes were off by 121% of their measured mean size, and 93% of the 1754 of a power of ten or more had the right sign. Within one oxidation state, the 2708 changes were off by 120% of their measured mean size, and 93% of the 1736 of a power of ten or more had the right sign. The check of ωB97M-V, whose marks were 2 powers of ten, 50% and 85%, was missed. For the 270 with a ligand that we class, like this one, as binding by one donor, the mean error was +6.9, with a standard deviation of 5.1. For the 16 with this case's charges, the mean error was +8.7, with a standard deviation of 4.2. For the 5 with this ion, the mean error was +8.9, with a standard deviation of 4.3. For the 44 with this ligand, the mean error was +14.4, with a standard deviation of 3.7.", "log₁₀ K of binding": {"ωB97M-V": 11.1, "PBE0-D3(BJ)": 11.3, "r²SCAN-D4": 12.3, "LC-ωPBE-D3(BJ)": 10.4, "CCSD(T)": 11.8}, "agreement": "The 5 methods agree in sign, and span 1.9, or 17% of ωB97M-V's value. They share the structures and the model of the water, whose errors aren't in that spread.", "in_another_continuum": {"ωB97M-V in C-PCM": 12.4}}], "free_energy's_parts_kJ_per_mol": {"ωB97M-V energy in a vacuum": -250.5, "ωB97M-V SMD solvation": 186.8, "B3LYP-D4 nuclear motion, with spin and symmetry": 0.6, "total with no outer waters": -63.1, "ωB97M-V change to the model with outer waters": 50.0, "total with 12 outer waters": -13.1}, "species": [{"species": "[YF₃(H₂O)₄]", "spin": "singlet", "coordination_number": 7, "shape": "capped octahedral", "opposite_each_other": ["F and H₂O"], "bonds_to_the_centre": [{"donor": "F", "B3LYP-D4_lengths_Å": [2.129, 2.138, 2.14], "ωB97M-V_bond_orders": [0.56, 0.54, 0.54]}, {"donor": "H₂O", "B3LYP-D4_lengths_Å": [2.471, 2.477, 2.479, 2.497], "ωB97M-V_bond_orders": [0.27, 0.26, 0.26, 0.25]}], "ωB97M-V_charges_e": {"Y": 1.45, "F, on average": -0.68, "H₂O, on average": 0.14}, "most_positive_proton": {"on": "O", "ωB97M-V_charge_e": 0.428, "B3LYP-D4_bond_length_Å": 0.97}, "ωB97M-V_levels_eV": {"highest filled": -11.724, "lowest empty": 0.502}, "ωB97M-V_dipole_D": 9.61, "ωB97M-V_SMD_solvation_energy_kJ_per_mol": -216.8, "CCSD_T1_diagnostic": 0.013, "B3LYP-D4_zero_point_energy_kJ_per_mol": 260.1, "symmetry_number": 3, "searched": {"relaxations by the learned potential": 352, "constitutions ranked by DFT": 20, "forms that DFT began to relax": 11}, "other_forms": [{"form": "[YF₃(H₂O)₅]", "spin": "singlet", "shape": "dodecahedral", "donors": {"F": 3, "H₂O": 5}, "free_energy_above_it_with_no_outer_waters_kJ_per_mol": {"ωB97M-V": 8.6, "PBE0-D3(BJ)": 14.6, "r²SCAN-D4": 6.8, "LC-ωPBE-D3(BJ)": 15.6}}, {"form": "[YF₃(H₂O)₃]", "spin": "singlet", "shape": "octahedral", "donors": {"F": 3, "H₂O": 3}, "free_energy_above_it_with_no_outer_waters_kJ_per_mol": {"ωB97M-V": -2.0, "PBE0-D3(BJ)": -7.8, "r²SCAN-D4": 0.7, "LC-ωPBE-D3(BJ)": -8.8}}], "forms_compared_with_outer_waters": {"about": "Each is from its own search, and as DFT left it. Their free energies are by ωB97M-V and the learned potential's vibrations, and are unsure by about 10 kJ/mol. ", "forms": [{"form": "[YF₃(H₂O)₄]", "spin": "singlet", "shape": "capped trigonal prismatic", "donors": {"F": 3, "H₂O": 4}, "free_energy_kJ_per_mol": 0}, {"form": "[YF₃(H₂O)₅]", "spin": "singlet", "shape": "dodecahedral", "donors": {"F": 3, "H₂O": 5}, "free_energy_kJ_per_mol": 0}]}, "its_clusters_with_outer_waters": [{"hydrogen_bonds_given_to_the_outer_waters": 8, "hydrogen_bonds_taken_from_them": 6, "ωB97M-V_charge_on_them_e": 0.14, "B3LYP-D4_bonds_to_the_centre_Å": {"F": [2.166, 2.193, 2.206], "H₂O": [2.4, 2.417, 2.447, 2.463]}, "ωB97M-V_chemical_potential_less_that_with_no_outer_waters_kJ_per_mol": -38.7}]}, {"species": "F⁻", "spin": "singlet", "ωB97M-V_most_negative_donor's_charge_e": -1.0, "ωB97M-V_levels_eV": {"highest filled": -10.196, "lowest empty": 3.901}, "ωB97M-V_dipole_D": 0.0, "ωB97M-V_SMD_solvation_energy_kJ_per_mol": -358.7, "CCSD_T1_diagnostic": 0.0207, "B3LYP-D4_zero_point_energy_kJ_per_mol": 0.0, "symmetry_number": 1, "its_clusters_with_outer_waters": [{"hydrogen_bonds_given_to_the_outer_waters": 0, "hydrogen_bonds_taken_from_them": 5, "ωB97M-V_charge_on_them_e": -0.36, "ωB97M-V_chemical_potential_less_that_with_no_outer_waters_kJ_per_mol": -73.5}, {"hydrogen_bonds_given_to_the_outer_waters": 0, "hydrogen_bonds_taken_from_them": 4, "ωB97M-V_charge_on_them_e": -0.35, "ωB97M-V_chemical_potential_less_that_with_no_outer_waters_kJ_per_mol": -68.4}, {"hydrogen_bonds_given_to_the_outer_waters": 0, "hydrogen_bonds_taken_from_them": 4, "ωB97M-V_charge_on_them_e": -0.33, "ωB97M-V_chemical_potential_less_that_with_no_outer_waters_kJ_per_mol": -70.5}]}, {"species": "[YF₄(H₂O)₃]⁻", "spin": "singlet", "coordination_number": 7, "shape": "distorted capped trigonal prismatic", "opposite_each_other": ["F and H₂O", "F and H₂O"], "bonds_to_the_centre": [{"donor": "F", "B3LYP-D4_lengths_Å": [2.139, 2.143, 2.148, 2.253], "ωB97M-V_bond_orders": [0.56, 0.56, 0.54, 0.39]}, {"donor": "H₂O", "B3LYP-D4_lengths_Å": [2.474, 2.586, 2.594], "ωB97M-V_bond_orders": [0.25, 0.2, 0.2]}], "ωB97M-V_charges_e": {"Y": 1.44, "F, on average": -0.68, "H₂O, on average": 0.1}, "most_positive_proton": {"on": "O", "ωB97M-V_charge_e": 0.429, "B3LYP-D4_bond_length_Å": 0.97}, "ωB97M-V_levels_eV": {"highest filled": -11.405, "lowest empty": 0.666}, "ωB97M-V_dipole_D": 10.27, "ωB97M-V_SMD_solvation_energy_kJ_per_mol": -357.9, "CCSD_T1_diagnostic": 0.0139, "B3LYP-D4_zero_point_energy_kJ_per_mol": 201.7, "symmetry_number": 0.5, "searched": {"relaxations by the learned potential": 352, "constitutions ranked by DFT": 20, "forms that DFT began to relax": 10}, "other_forms": [{"form": "[YF₄(H₂O)₂]⁻", "spin": "singlet", "shape": "octahedral", "donors": {"F": 4, "H₂O": 2}, "free_energy_above_it_with_no_outer_waters_kJ_per_mol": {"ωB97M-V": -15.9, "PBE0-D3(BJ)": -19.6, "r²SCAN-D4": -11.3, "LC-ωPBE-D3(BJ)": -22.9}}, {"form": "[YF₄(H₂O)]⁻", "spin": "singlet", "shape": "trigonal bipyramidal", "donors": {"F": 4, "H₂O": 1}, "free_energy_above_it_with_no_outer_waters_kJ_per_mol": {"ωB97M-V": -6.2, "PBE0-D3(BJ)": -16.4, "r²SCAN-D4": -1.9, "LC-ωPBE-D3(BJ)": -18.3}}], "B3LYP-D4_harmonic_wavenumbers_cm⁻¹": "35 42 71 80 91 108 116 124 128 134 146 160 182 220 238 258 264 277 340 361 369 391 394 412 430 564 616 1554 1559 1562 3616 3634 3763 3817 3818 3842", "B3LYP-D4_atoms_Å": "Y 0.000 0.000 0.000; F 1.961 0.641 -0.580; F 0.629 -2.046 -0.186; F -0.641 0.139 -2.036; F -1.754 1.310 0.531; O -2.238 -1.256 0.319; O 0.530 2.015 1.546; O 0.028 -0.699 2.373; H -2.623 -1.652 -0.477; H -2.655 -0.375 0.403; H -0.404 2.276 1.419; H 1.056 2.702 1.110; H 0.498 -0.108 2.983; H 0.345 -1.593 2.576", "forms_compared_with_outer_waters": {"about": "Each is from its own search, and as DFT left it. Their free energies are by ωB97M-V and the learned potential's vibrations, and are unsure by about 10 kJ/mol. ", "forms": [{"form": "[YF₄(H₂O)₃]⁻", "spin": "singlet", "shape": "capped trigonal prismatic", "donors": {"F": 4, "H₂O": 3}, "free_energy_kJ_per_mol": 0}, {"form": "[YF₄(H₂O)₂]⁻", "spin": "singlet", "shape": "octahedral", "donors": {"F": 4, "H₂O": 2}, "free_energy_kJ_per_mol": 20}]}, "its_clusters_with_outer_waters": [{"hydrogen_bonds_given_to_the_outer_waters": 6, "hydrogen_bonds_taken_from_them": 10, "ωB97M-V_charge_on_them_e": -0.24, "B3LYP-D4_bonds_to_the_centre_Å": {"F": [2.195, 2.211, 2.211, 2.249], "H₂O": [2.414, 2.427, 2.503]}, "ωB97M-V_chemical_potential_less_that_with_no_outer_waters_kJ_per_mol": -68.5}], "the_first_cluster's_B3LYP-D4_atoms_Å": "Y 0.000 0.000 0.000; F 2.132 -0.454 -0.370; F -0.102 -2.095 0.810; F 0.162 1.033 -1.948; F -1.911 0.545 0.933; O -1.449 -1.233 -1.506; O 0.290 2.334 0.542; O 0.976 0.118 2.301; H -1.374 -2.214 -1.477; H -1.418 -0.973 -2.456; H -0.089 2.626 1.397; H 1.165 2.786 0.414; H 1.771 0.686 2.258; H 1.331 -0.775 2.551; O -0.839 0.137 4.469; H -0.188 0.232 3.740; H -1.677 -0.113 4.009; O -1.547 2.604 2.648; H -1.307 2.164 3.480; H -1.815 1.860 2.061; O 2.742 3.361 -0.003; H 2.695 3.065 -0.947; H 3.192 2.623 0.465; O -0.870 -3.890 -0.980; H -1.599 -4.420 -0.622; H -0.521 -3.381 -0.211; O 3.506 1.061 1.333; H 3.132 0.422 0.678; H 4.369 0.708 1.591; O 2.385 2.386 -2.566; H 1.521 1.950 -2.373; H 3.008 1.626 -2.597; O -3.058 -0.693 3.007; H -2.733 -1.619 2.910; H -2.722 -0.247 2.196; O 3.801 -0.027 -2.383; H 3.206 -0.248 -1.625; H 4.689 0.021 -2.000; O -1.000 -0.112 -3.993; H -0.523 0.463 -3.344; H -1.726 0.433 -4.333; O -0.155 -2.494 4.888; H -0.105 -2.788 5.810; H -0.388 -1.532 4.908; O -1.791 -3.156 2.685; H -1.204 -2.803 1.982; H -1.256 -3.076 3.503; O 1.691 -2.463 2.799; H 1.082 -2.583 2.040; H 1.126 -2.597 3.592"}], "run_times": ["a search by a learned potential (OrbMol-v2, with a cheap continuum), with single points by B3LYP-D4 in C-PCM water in PySCF, 3 runs (3 to 19 atoms): 18 to 291 s each on 8 vCPUs (AMD EPYC).", "relaxation of the likeliest forms by B3LYP-D4 in C-PCM water, in PySCF, 4 runs (17 to 22 atoms): 147 to 689 s each on 8 vCPUs (AMD EPYC).", "a search by a learned potential (OrbMol-v2, with a cheap continuum), with single points and forces by B3LYP-D4 in C-PCM water in PySCF, 2 runs (20 to 22 atoms): 302 to 321 s each on 8 vCPUs (AMD EPYC).", "relaxation of the likeliest forms by B3LYP-D4 in C-PCM water, in PySCF (3 atoms): 17 s on 4 vCPUs (AMD EPYC).", "vibrations by B3LYP-D4 in C-PCM water, in PySCF, 3 runs (3 to 11 atoms): 5 to 273 s each on 4 vCPUs (AMD EPYC, Intel Xeon).", "def2-TZVPD single points in PySCF, in four functionals in SMD water, and in ωB97M-V also in C-PCM and a vacuum, 12 runs (1 to 19 atoms): 8 to 569 s each on 4 vCPUs (AMD EPYC).", "vibrations by B3LYP-D4 in C-PCM water, in PySCF, 4 runs (13 to 19 atoms): 112 to 434 s each on 16 vCPUs (AMD EPYC, Intel Xeon).", "a search for forms with more bound waters by a learned potential (OrbMol-v2, with a cheap continuum), with single points by B3LYP-D4 in C-PCM water in PySCF, 2 runs (20 to 22 atoms): 76 to 82 s each on 8 vCPUs (AMD EPYC).", "a search of outer waters by a learned potential (OrbMol-v2, with a cheap continuum), 9 runs (37 to 58 atoms): 409 to 1,218 s each on 32 vCPUs (AMD EPYC, Intel Xeon).", "relaxation with outer waters by B3LYP-D4 in C-PCM water, in PySCF, 9 runs (37 to 58 atoms): 219 to 1,591 s each on 16 vCPUs (AMD EPYC).", "def2-TZVPD single points in PySCF, in three functionals in SMD water, 3 runs (47 to 52 atoms): 730 to 980 s each on 16 vCPUs (AMD EPYC).", "def2-TZVPD single points in PySCF, in three functionals in SMD water, 3 runs (55 to 58 atoms): 799 to 803 s each on 32 vCPUs (AMD EPYC).", "vibrations with outer waters by B3LYP-D4 in C-PCM water, in PySCF, 7 runs (37 to 52 atoms): 590 to 1,972 s each on 32 vCPUs (AMD EPYC, Intel Xeon).", "single point by B3LYP-D4 in C-PCM water, in PySCF (1 atoms): 10 s on 4 vCPUs (AMD EPYC).", "def2-TZVPD single points in PySCF, in three functionals in SMD water, 3 runs (37 atoms): 510 to 528 s each on 8 vCPUs (AMD EPYC)."]}